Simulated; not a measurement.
{"material": "AuCu on AlSb(001)", "family": "metallic compounds on III–V and II–VI semiconductors", "design": {"semiconductor": "AlSb", "face": "(001)", "contact": "AuCu"}, "name": "AuCu on AlSb(001)", "semiconductor": "AlSb", "semiconductor_face": "(001)", "contact": "AuCu", "contact_structure": "relaxed from COD 9004223", "contact_space_group": "P4/mmm", "spin": "none, so any magnetic order is left out", "terminating_element": null, "segregated_element": null, "method": "Periodic cells of alternating semiconductor and contact, each with two interfaces and its own orientation of the contact, which takes the strain. The learned potential PET-MAD chose each cell's endings and arrangement. Our DFT code then relaxed all but the semiconductor's middle in r²SCAN (PAW, 480 eV). A barrier joins r²SCAN's Fermi level to the bulk's HSE06 band edges through the electrostatic potential in that middle, with spin–orbit coupling in the valence edge. It and the interface energy are means of the cell's two interfaces. The interface energy is against the bulk semiconductor and the strained contact, whose strain energy is the learned potential's, at the chemical potentials given, and against the pure element for any added atoms. A relaxation has settled once its forces are under 0.12 eV/Å and the next step promises under 0.03 eV, or once they are under 0.35 eV/Å and two steps have gained under 0.03 eV.", "check_against_measurements": {"summary": "This method failed its comparison with measurements on such contacts. Against 47 published barriers of cleanly laid contacts on III–V crystals, nearly all pure metals and two on an antimony-covered face, it was 0.30 eV off (root mean square), and 0.19 eV too low on average. The difference between two contacts on one crystal was 0.22 eV off, which is worse than the 0.17 eV of predicting none, though the difference between two semiconductors under one metal did beat that. These compounds, the ordered alloys and interface energies are unchecked. So these values are this method's, and aren't known to be a real contact's.", "properties": {}}, "notes": ["every interface is clean and at 0 K; the search lets the outer 3 to 4 Å of each crystal mix, which for a reactive metal can take up most or all of the contact, as that may be only 11 Å thick", "the search is short and can miss the lowest arrangement, and the barriers have no image lowering or band bending", "the k-mesh is shifted to leave out the zone's centre, so states at a band's very edge aren't sampled; a negative barrier means that the Fermi level lies in the band, and its size is rough", "VASP supplied the band edges' small steps from the k-mesh to the true extrema, and the spin–orbit shift"], "caution": "Some of these results are doubtful; see the notes after them.", "electron_barrier_eV": 1.08, "hole_barrier_eV": 0.49, "hse06_band_gap_eV": 1.57, "interface_energy_J_per_m2": 0.36, "values_are": "means over the cells", "cells_without_a_result": 0, "barrier_standard_error_eV": 0.08, "barrier_standard_error_is": "from the 0.14 eV by which such a contact's cells usually scatter", "chemical_potentials_against_the_elements_eV": {"Al": -0.27, "Sb": -0.27, "Au": -0.06, "Cu": -0.06}, "cells": [{"contact_face": "(001)", "contact_strains_percent": [-4.2, -4.2], "area_angstrom2": 38.2, "formula": "Al20Au18Cu15Sb16", "electron_barrier_eV": 1.13, "hole_barrier_eV": 0.44, "interface_energy_J_per_m2": 0.25, "rough_electron_barriers_at_the_semiconductors_upper_and_lower_faces_from_the_field_in_its_middle_eV": [1.22, 1.03], "k_mesh": [4, 4, 1], "largest_force_eV_per_angstrom": 0.036, "relaxation_settled": true, "thickest_mixed_layer_angstrom": 1.9, "contact_atoms": 33, "contact_atoms_over_3.6_angstrom_from_the_semiconductors": 15, "structure_from_the_learned_potential": {"lattice_angstrom": [[4.37, 4.37, 0.0], [-4.37, 4.37, 0.0], [2.299, -1.274, 39.778]], "species": ["Cu", "Cu", "Cu", "Cu", "Cu", "Al", "Au", "Au", "Au", "Au", "Al", "Al", "Sb", "Sb", "Al", "Al", "Sb", "Sb", "Al", "Al", "Sb", "Sb", "Al", "Al", "Sb", "Sb", "Al", "Al", "Sb", "Sb", "Al", "Al", "Sb", "Sb", "Al", "Al", "Sb", "Sb", "Al", "Al", "Sb", "Sb", "Al", "Au", "Au", "Au", "Au", "Al", "Al", "Cu", "Cu", "Cu", "Cu", "Cu", "Au", "Au", "Au", "Au", "Au", "Cu", "Cu", "Cu", "Cu", "Cu", "Au", "Au", "Au", "Au", "Au"], "cartesian_positions_angstrom": [[0.257, 6.972, -15.55], [-3.316, 5.318, -15.487], [1.908, 3.479, -15.486], [-1.49, 1.762, -15.479], [-0.605, 4.297, -15.412], [3.701, 4.33, -13.838], [-2.558, 3.595, -13.676], [-1.389, 6.221, -13.675], [1.226, 5.157, -13.572], [0.108, 2.428, -13.344], [-1.78, 2.139, -11.676], [1.789, 2.194, -11.494], [-2.204, 4.317, -10.072], [2.198, 4.396, -10.033], [-0.018, 4.413, -8.518], [0.011, 8.711, -8.482], [0.006, 2.199, -6.985], [-0.006, 6.551, -6.932], [-2.185, 2.185, -5.408], [2.185, 2.185, -5.408], [-2.185, 4.37, -3.863], [2.185, 4.37, -3.863], [0.0, 0.0, -2.318], [0.0, 4.37, -2.318], [0.0, 2.185, -0.772], [0.0, 6.555, -0.772], [2.185, 6.555, 0.772], [2.185, 2.185, 0.772], [-2.185, 4.37, 2.318], [2.185, 4.37, 2.318], [0.0, 0.0, 3.863], [0.0, 4.37, 3.863], [0.0, 2.185, 5.408], [0.0, 6.555, 5.408], [-2.186, 2.14, 6.959], [2.184, 2.224, 6.951], [-2.192, 4.373, 8.424], [2.202, 4.359, 8.586], [-0.08, 4.375, 10.025], [-4.278, 4.376, 10.078], [-0.012, 6.531, 11.596], [-0.103, 2.209, 11.6], [2.117, 2.883, 12.97], [2.083, 5.725, 13.115], [-0.085, 2.371, 14.773], [3.486, 3.971, 14.894], [-1.8, 5.578, 14.953], [-2.701, 3.167, 14.985], [0.724, 4.809, 15.018], [2.472, 5.748, 16.684], [-0.0, 6.601, 16.688], [1.63, 3.105, 16.72], [-3.62, 4.85, 16.752], [-0.954, 3.892, 16.772], [-2.717, 3.096, 18.65], [0.778, 4.842, 18.625], [-0.096, 2.204, 18.658], [3.39, 3.96, 18.608], [-1.838, 5.715, 18.597], [-0.097, 6.577, 20.508], [-0.97, 3.974, 20.516], [2.518, 5.712, 20.518], [1.656, 3.098, 20.506], [-3.597, 4.83, 20.51], [-2.728, 3.087, 22.403], [0.782, 4.828, 22.425], [-0.094, 2.228, 22.394], [3.404, 3.962, 22.39], [-1.852, 5.715, 22.38]]}, "structure_relaxed_in_r2scan": {"lattice_angstrom": [[4.37, 4.37, 0.0], [-4.37, 4.37, 0.0], [2.308, -1.249, 39.743]], "species": ["Cu", "Cu", "Cu", "Cu", "Cu", "Al", "Au", "Au", "Au", "Au", "Al", "Al", "Sb", "Sb", "Al", "Al", "Sb", "Sb", "Al", "Al", "Sb", "Sb", "Al", "Al", "Sb", "Sb", "Al", "Al", "Sb", "Sb", "Al", "Al", "Sb", "Sb", "Al", "Al", "Sb", "Sb", "Al", "Al", "Sb", "Sb", "Al", "Au", "Au", "Au", "Au", "Al", "Al", "Cu", "Cu", "Cu", "Cu", "Cu", "Au", "Au", "Au", "Au", "Au", "Cu", "Cu", "Cu", "Cu", "Cu", "Au", "Au", "Au", "Au", "Au"], "cartesian_positions_angstrom": [[0.226, 6.992, -15.546], [-3.347, 5.305, -15.478], [1.881, 3.495, -15.469], [-1.475, 1.736, -15.48], [-0.61, 4.287, -15.42], [3.689, 4.33, -13.793], [-2.552, 3.573, -13.69], [-1.423, 6.202, -13.68], [1.185, 5.197, -13.551], [0.117, 2.464, -13.319], [-1.772, 2.151, -11.662], [1.792, 2.185, -11.478], [-2.188, 4.318, -10.053], [2.214, 4.394, -10.03], [-0.002, 4.406, -8.505], [0.022, 8.71, -8.47], [0.009, 2.195, -6.974], [-0.004, 6.548, -6.926], [-2.185, 2.185, -5.408], [2.185, 2.185, -5.408], [-2.185, 4.37, -3.863], [2.185, 4.37, -3.863], [0.0, 0.0, -2.318], [0.0, 4.37, -2.318], [0.0, 2.185, -0.772], [0.0, 6.555, -0.772], [2.185, 6.555, 0.772], [2.185, 2.185, 0.772], [-2.185, 4.37, 2.318], [2.185, 4.37, 2.318], [0.0, 0.0, 3.863], [0.0, 4.37, 3.863], [0.0, 2.185, 5.408], [0.0, 6.555, 5.408], [-2.184, 2.132, 6.965], [2.186, 2.207, 6.956], [-2.184, 4.358, 8.431], [2.212, 4.342, 8.579], [-0.069, 4.344, 10.031], [-4.266, 4.325, 10.091], [-0.04, 6.485, 11.619], [-0.078, 2.169, 11.592], [2.103, 2.925, 12.998], [2.1, 5.683, 13.086], [-0.134, 2.411, 14.737], [3.488, 3.987, 14.924], [-1.816, 5.597, 14.94], [-2.734, 3.179, 14.94], [0.721, 4.826, 14.989], [2.467, 5.756, 16.669], [0.007, 6.595, 16.67], [1.607, 3.1, 16.698], [-3.637, 4.878, 16.748], [-0.946, 3.907, 16.749], [-2.709, 3.113, 18.624], [0.777, 4.847, 18.593], [-0.098, 2.206, 18.646], [3.39, 3.962, 18.578], [-1.839, 5.724, 18.568], [-0.095, 6.591, 20.48], [-0.954, 3.984, 20.502], [2.504, 5.723, 20.486], [1.652, 3.119, 20.478], [-3.604, 4.822, 20.491], [-2.734, 3.098, 22.38], [0.771, 4.84, 22.418], [-0.09, 2.232, 22.375], [3.388, 3.991, 22.37], [-1.85, 5.737, 22.342]]}}, {"contact_face": "(001)", "contact_strains_percent": [0.9, 0.9], "area_angstrom2": 76.4, "formula": "Al36Au46Cu36Sb32", "electron_barrier_eV": 1.01, "hole_barrier_eV": 0.56, "interface_energy_J_per_m2": 0.42, "rough_electron_barriers_at_the_semiconductors_upper_and_lower_faces_from_the_field_in_its_middle_eV": [0.96, 1.06], "k_mesh": [4, 4, 1], "largest_force_eV_per_angstrom": 0.03, "relaxation_settled": true, "thickest_mixed_layer_angstrom": 0.3, "contact_atoms": 82, "contact_atoms_over_3.6_angstrom_from_the_semiconductors": 59, "structure_from_the_learned_potential": {"lattice_angstrom": [[8.74, 0.0, 0.0], [0.0, 8.74, 0.0], [-2.24, -0.74, 42.25]], "species": ["Cu", "Cu", "Cu", "Cu", "Cu", "Cu", "Cu", "Cu", "Cu", "Au", "Au", "Au", "Au", "Au", "Au", "Au", "Au", "Au", "Al", "Al", "Al", "Al", "Sb", "Sb", "Sb", "Sb", "Al", "Al", "Al", "Al", "Sb", "Sb", "Sb", "Sb", "Al", "Al", "Al", "Al", "Sb", "Sb", "Sb", "Sb", "Al", "Al", "Al", "Al", "Sb", "Sb", "Sb", "Sb", "Al", "Al", "Al", "Al", "Sb", "Sb", "Sb", "Sb", "Al", "Al", "Al", "Al", "Sb", "Sb", "Sb", "Sb", "Al", "Al", "Al", "Al", "Sb", "Sb", "Sb", "Sb", "Al", "Al", "Al", "Al", "Sb", "Sb", "Sb", "Sb", "Al", "Al", "Au", "Al", "Al", "Au", "Au", "Au", "Au", "Au", "Au", "Au", "Au", "Au", "Cu", "Cu", "Cu", "Cu", "Cu", "Cu", "Cu", "Cu", "Cu", "Au", "Au", "Au", "Au", "Au", "Au", "Au", "Au", "Au", "Cu", "Cu", "Cu", "Cu", "Cu", "Cu", "Cu", "Cu", "Cu", "Au", "Au", "Au", "Au", "Au", "Au", "Au", "Au", "Au", "Cu", "Cu", "Cu", "Cu", "Cu", "Cu", "Cu", "Cu", "Cu", "Au", "Au", "Au", "Au", "Au", "Au", "Au", "Au", "Au"], "cartesian_positions_angstrom": [[4.366, 3.725, -15.236], [4.365, 0.666, -15.227], [4.368, 6.577, -15.138], [7.35, 0.712, -15.098], [1.378, 0.712, -15.098], [1.442, 6.574, -15.099], [1.373, 3.683, -15.101], [7.284, 6.572, -15.096], [7.356, 3.684, -15.1], [2.966, 2.2, -13.601], [5.764, 2.201, -13.601], [2.95, 5.086, -13.431], [5.78, 5.086, -13.426], [2.95, 8.053, -13.41], [5.782, 8.055, -13.409], [8.736, 8.021, -13.266], [8.738, 5.117, -13.263], [8.735, 2.2, -13.23], [1.648, 6.555, -11.748], [7.085, 6.554, -11.748], [1.716, 2.186, -11.435], [7.013, 2.182, -11.434], [2.157, 8.672, -10.062], [6.583, 8.669, -10.06], [2.154, 4.441, -10.059], [6.584, 4.439, -10.058], [4.367, 8.72, -8.538], [4.368, 4.396, -8.54], [8.739, 4.394, -8.464], [8.74, 8.722, -8.465], [4.371, 6.557, -6.966], [4.371, 2.188, -7.0], [0.001, 6.558, -6.92], [0.001, 2.188, -6.953], [6.555, 2.185, -5.408], [6.555, 6.555, -5.408], [2.185, 2.185, -5.408], [2.185, 6.555, -5.408], [6.555, 4.37, -3.863], [6.555, 0.0, -3.863], [2.185, 4.37, -3.863], [2.185, 0.0, -3.863], [0.0, 0.0, -2.318], [0.0, 4.37, -2.318], [4.37, 0.0, -2.318], [4.37, 4.37, -2.318], [0.0, 2.185, -0.772], [0.0, 6.555, -0.772], [4.37, 2.185, -0.772], [4.37, 6.555, -0.772], [2.185, 6.555, 0.772], [2.185, 2.185, 0.772], [6.555, 6.555, 0.772], [6.555, 2.185, 0.772], [2.185, 0.0, 2.318], [2.185, 4.37, 2.318], [6.555, 0.0, 2.318], [6.555, 4.37, 2.318], [4.37, 4.37, 3.863], [4.37, 0.0, 3.863], [0.0, 4.37, 3.863], [0.0, 0.0, 3.863], [4.37, 6.555, 5.408], [4.37, 2.185, 5.408], [0.0, 6.555, 5.408], [0.0, 2.185, 5.408], [6.555, 2.158, 6.962], [6.555, 6.579, 6.962], [2.184, 2.168, 6.942], [2.184, 6.571, 6.942], [2.196, 4.369, 8.451], [6.614, 4.369, 8.478], [2.165, -0.001, 8.51], [6.548, -0.002, 8.58], [4.4, 4.37, 9.94], [0.051, 4.367, 10.036], [4.324, 0.001, 10.096], [0.019, -0.002, 10.111], [4.207, 6.488, 11.593], [4.208, 2.251, 11.595], [0.046, 6.514, 11.621], [0.047, 2.219, 11.623], [6.515, 6.221, 13.004], [6.517, 2.527, 13.006], [5.45, 0.004, 13.067], [2.113, 6.017, 13.371], [2.114, 2.726, 13.375], [6.492, 4.374, 14.729], [3.584, 4.374, 14.866], [0.655, 4.373, 14.89], [0.66, 7.317, 15.094], [0.659, 1.428, 15.094], [3.58, 7.312, 15.1], [3.581, 1.434, 15.1], [6.531, 7.301, 15.265], [6.53, 1.444, 15.268], [5.019, 5.719, 16.731], [5.019, 3.028, 16.73], [7.968, 5.727, 16.743], [7.968, 3.019, 16.743], [2.13, 5.788, 16.75], [2.13, 2.959, 16.749], [2.116, 0.003, 16.817], [4.986, 0.001, 16.877], [8.023, 0.001, 16.89], [0.684, 1.491, 18.531], [0.684, 7.255, 18.534], [0.683, 4.373, 18.512], [6.496, 1.492, 18.475], [6.496, 7.254, 18.479], [6.494, 4.373, 18.506], [3.574, 1.489, 18.516], [3.574, 7.258, 18.519], [3.572, 4.374, 18.518], [7.943, 0.007, 20.198], [7.948, 5.823, 20.234], [7.948, 2.92, 20.231], [5.046, 0.007, 20.197], [5.042, 5.826, 20.233], [5.042, 2.917, 20.231], [2.13, 0.007, 20.225], [2.13, 5.82, 20.259], [2.13, 2.923, 20.257], [0.667, 1.455, 21.957], [0.667, 7.297, 21.948], [0.667, 4.367, 21.963], [6.497, 1.456, 21.94], [6.497, 7.298, 21.932], [6.496, 4.366, 21.947], [3.587, 1.455, 21.959], [3.587, 7.298, 21.95], [3.588, 4.367, 21.966], [7.94, 0.009, 23.672], [7.937, 5.834, 23.648], [7.94, 2.907, 23.677], [5.053, 0.01, 23.672], [5.056, 5.834, 23.648], [5.053, 2.906, 23.677], [2.125, 0.011, 23.687], [2.125, 5.834, 23.666], [2.125, 2.906, 23.692], [0.647, 1.457, 25.41], [0.646, 7.275, 25.366], [0.646, 4.388, 25.369], [6.496, 1.457, 25.416], [6.496, 7.271, 25.397], [6.496, 4.392, 25.397], [3.605, 1.457, 25.41], [3.607, 7.275, 25.366], [3.607, 4.388, 25.367]]}, "structure_relaxed_in_r2scan": {"lattice_angstrom": [[8.74, 0.0, 0.0], [0.0, 8.74, 0.0], [-2.235, -0.71, 42.364]], "species": ["Cu", "Cu", "Cu", "Cu", "Cu", "Cu", "Cu", "Cu", "Cu", "Au", "Au", "Au", "Au", "Au", "Au", "Au", "Au", "Au", "Al", "Al", "Al", "Al", "Sb", "Sb", "Sb", "Sb", "Al", "Al", "Al", "Al", "Sb", "Sb", "Sb", "Sb", "Al", "Al", "Al", "Al", "Sb", "Sb", "Sb", "Sb", "Al", "Al", "Al", "Al", "Sb", "Sb", "Sb", "Sb", "Al", "Al", "Al", "Al", "Sb", "Sb", "Sb", "Sb", "Al", "Al", "Al", "Al", "Sb", "Sb", "Sb", "Sb", "Al", "Al", "Al", "Al", "Sb", "Sb", "Sb", "Sb", "Al", "Al", "Al", "Al", "Sb", "Sb", "Sb", "Sb", "Al", "Al", "Au", "Al", "Al", "Au", "Au", "Au", "Au", "Au", "Au", "Au", "Au", "Au", "Cu", "Cu", "Cu", "Cu", "Cu", "Cu", "Cu", "Cu", "Cu", "Au", "Au", "Au", "Au", "Au", "Au", "Au", "Au", "Au", "Cu", "Cu", "Cu", "Cu", "Cu", "Cu", "Cu", "Cu", "Cu", "Au", "Au", "Au", "Au", "Au", "Au", "Au", "Au", "Au", "Cu", "Cu", "Cu", "Cu", "Cu", "Cu", "Cu", "Cu", "Cu", "Au", "Au", "Au", "Au", "Au", "Au", "Au", "Au", "Au"], "cartesian_positions_angstrom": [[4.365, 3.715, -15.251], [4.366, 0.646, -15.258], [4.364, 6.546, -15.165], [7.351, 0.686, -15.125], [1.377, 0.686, -15.123], [1.462, 6.546, -15.125], [1.368, 3.674, -15.116], [7.266, 6.545, -15.127], [7.359, 3.674, -15.119], [2.963, 2.181, -13.598], [5.766, 2.181, -13.597], [2.944, 5.062, -13.418], [5.786, 5.063, -13.427], [2.944, 8.031, -13.44], [5.784, 8.032, -13.44], [8.734, 7.992, -13.295], [8.734, 5.111, -13.286], [8.734, 2.17, -13.246], [1.628, 6.569, -11.751], [7.096, 6.569, -11.75], [1.694, 2.196, -11.439], [7.03, 2.193, -11.439], [2.156, 8.679, -10.058], [6.582, 8.678, -10.052], [2.153, 4.451, -10.062], [6.585, 4.45, -10.059], [4.368, 8.718, -8.53], [4.369, 4.4, -8.535], [8.739, 4.402, -8.461], [8.74, 8.728, -8.462], [4.37, 6.557, -6.954], [4.37, 2.19, -6.994], [0.001, 6.564, -6.913], [0.001, 2.193, -6.949], [6.555, 2.185, -5.408], [6.555, 6.555, -5.408], [2.185, 2.185, -5.408], [2.185, 6.555, -5.408], [6.555, 4.37, -3.863], [6.555, 0.0, -3.863], [2.185, 4.37, -3.863], [2.185, 0.0, -3.863], [0.0, 0.0, -2.318], [0.0, 4.37, -2.318], [4.37, 0.0, -2.318], [4.37, 4.37, -2.318], [0.0, 2.185, -0.772], [0.0, 6.555, -0.772], [4.37, 2.185, -0.772], [4.37, 6.555, -0.772], [2.185, 6.555, 0.772], [2.185, 2.185, 0.772], [6.555, 6.555, 0.772], [6.555, 2.185, 0.772], [2.185, 0.0, 2.318], [2.185, 4.37, 2.318], [6.555, 0.0, 2.318], [6.555, 4.37, 2.318], [4.37, 4.37, 3.863], [4.37, 0.0, 3.863], [0.0, 4.37, 3.863], [0.0, 0.0, 3.863], [4.37, 6.555, 5.408], [4.37, 2.185, 5.408], [0.0, 6.555, 5.408], [0.0, 2.185, 5.408], [6.555, 2.153, 6.96], [6.555, 6.58, 6.96], [2.184, 2.161, 6.932], [2.184, 6.569, 6.933], [2.184, 4.364, 8.422], [6.604, 4.366, 8.462], [2.166, -0.006, 8.494], [6.546, -0.004, 8.573], [4.385, 4.363, 9.911], [0.045, 4.363, 10.011], [4.318, -0.008, 10.089], [0.024, -0.006, 10.1], [4.199, 6.47, 11.591], [4.198, 2.251, 11.59], [0.062, 6.508, 11.608], [0.061, 2.217, 11.608], [6.522, 6.178, 12.981], [6.523, 2.558, 12.98], [5.47, -0.001, 13.033], [2.124, 5.982, 13.362], [2.124, 2.758, 13.355], [6.497, 4.367, 14.734], [3.577, 4.368, 14.898], [0.677, 4.369, 14.895], [0.664, 7.315, 15.045], [0.665, 1.426, 15.043], [3.584, 7.31, 15.066], [3.584, 1.432, 15.065], [6.532, 7.31, 15.241], [6.533, 1.431, 15.247], [5.026, 5.72, 16.71], [5.024, 3.02, 16.715], [7.98, 5.725, 16.712], [7.982, 3.017, 16.717], [2.129, 5.812, 16.742], [2.128, 2.931, 16.746], [2.116, 0.005, 16.798], [4.953, 0.001, 16.862], [8.07, 0.001, 16.868], [0.692, 1.488, 18.544], [0.696, 7.257, 18.544], [0.688, 4.374, 18.486], [6.5, 1.486, 18.455], [6.5, 7.256, 18.443], [6.501, 4.372, 18.5], [3.576, 1.489, 18.521], [3.572, 7.256, 18.523], [3.574, 4.374, 18.489], [7.933, 0.001, 20.204], [7.964, 5.822, 20.222], [7.966, 2.928, 20.226], [5.06, 0.002, 20.205], [5.036, 5.826, 20.221], [5.032, 2.924, 20.226], [2.141, 0.011, 20.252], [2.134, 5.793, 20.271], [2.135, 2.946, 20.275], [0.66, 1.457, 21.978], [0.67, 7.295, 21.968], [0.661, 4.37, 22.014], [6.501, 1.465, 21.959], [6.5, 7.29, 21.94], [6.5, 4.369, 21.949], [3.601, 1.458, 21.985], [3.591, 7.294, 21.977], [3.599, 4.37, 22.016], [7.933, 0.009, 23.721], [7.93, 5.85, 23.692], [7.937, 2.9, 23.726], [5.068, 0.009, 23.722], [5.071, 5.85, 23.694], [5.065, 2.901, 23.728], [2.129, 0.025, 23.726], [2.127, 5.843, 23.715], [2.128, 2.887, 23.732], [0.648, 1.465, 25.477], [0.652, 7.283, 25.425], [0.648, 4.388, 25.426], [6.501, 1.464, 25.49], [6.5, 7.272, 25.482], [6.5, 4.399, 25.463], [3.611, 1.466, 25.479], [3.607, 7.283, 25.425], [3.61, 4.388, 25.422]]}}, {"contact_face": "(101)", "contact_strains_percent": [0.9, -3.5], "area_angstrom2": 76.4, "formula": "Al32Au37Cu34Sb28", "electron_barrier_eV": 1.09, "hole_barrier_eV": 0.48, "interface_energy_J_per_m2": 0.39, "rough_electron_barriers_at_the_semiconductors_upper_and_lower_faces_from_the_field_in_its_middle_eV": [0.99, 1.19], "k_mesh": [4, 4, 1], "largest_force_eV_per_angstrom": 0.066, "relaxation_settled": true, "thickest_mixed_layer_angstrom": 2.4, "contact_atoms": 71, "contact_atoms_over_3.6_angstrom_from_the_semiconductors": 25, "structure_from_the_learned_potential": {"lattice_angstrom": [[8.74, 0.0, 0.0], [0.0, 8.74, 0.0], [2.885, 2.241, 36.047]], "species": ["Cu", "Cu", "Cu", "Cu", "Cu", "Cu", "Au", "Au", "Au", "Au", "Au", "Au", "Al", "Au", "Au", "Au", "Al", "Al", "Au", "Al", "Cu", "Au", "Cu", "Cu", "Au", "Au", "Cu", "Cu", "Cu", "Sb", "Sb", "Sb", "Sb", "Al", "Al", "Al", "Al", "Sb", "Sb", "Sb", "Sb", "Al", "Al", "Al", "Al", "Sb", "Sb", "Sb", "Sb", "Al", "Al", "Al", "Al", "Sb", "Sb", "Sb", "Sb", "Al", "Al", "Al", "Al", "Sb", "Sb", "Sb", "Sb", "Al", "Al", "Al", "Al", "Sb", "Sb", "Sb", "Sb", "Al", "Al", "Al", "Al", "Sb", "Sb", "Sb", "Sb", "Au", "Au", "Au", "Au", "Cu", "Cu", "Au", "Al", "Al", "Au", "Cu", "Al", "Al", "Cu", "Au", "Au", "Au", "Cu", "Au", "Cu", "Au", "Au", "Cu", "Cu", "Cu", "Cu", "Au", "Au", "Au", "Au", "Au", "Au", "Cu", "Cu", "Cu", "Cu", "Cu", "Cu", "Au", "Au", "Au", "Au", "Au", "Au", "Cu", "Cu", "Cu", "Cu", "Cu", "Cu"], "cartesian_positions_angstrom": [[5.619, 2.233, -15.927], [8.511, 2.208, -15.886], [5.505, 6.606, -15.915], [8.543, 6.559, -15.877], [2.821, 2.194, -15.931], [2.844, 6.582, -15.873], [1.302, 8.717, -15.52], [1.317, 4.356, -15.573], [7.071, 8.705, -15.453], [7.043, 4.52, -15.308], [4.175, 4.332, -15.226], [4.197, 0.141, -15.111], [6.881, 6.687, -13.73], [1.342, 6.447, -13.672], [1.306, 2.098, -13.683], [7.074, 2.196, -13.602], [4.379, 2.307, -13.575], [8.698, 4.186, -13.321], [4.281, 6.559, -13.435], [2.659, 8.61, -12.888], [2.841, 4.312, -12.805], [8.421, 8.593, -12.816], [5.775, 4.416, -12.716], [5.603, 0.066, -12.684], [8.244, 5.936, -11.594], [2.956, 2.02, -11.417], [2.583, 6.479, -11.364], [5.744, 2.217, -11.352], [5.718, 6.591, -11.272], [2.258, 4.31, -10.081], [6.458, 0.049, -10.117], [6.469, 4.312, -10.066], [2.251, 8.577, -9.956], [0.008, 4.325, -8.577], [8.69, -0.012, -8.583], [4.341, 4.467, -8.435], [4.393, 8.777, -8.422], [4.377, 6.608, -6.891], [4.377, 2.245, -6.935], [-0.008, 6.532, -7.011], [-0.003, 2.157, -6.987], [6.555, 2.185, -5.408], [6.555, 6.555, -5.408], [2.185, 2.185, -5.408], [2.185, 6.555, -5.408], [6.555, 4.37, -3.863], [6.555, 0.0, -3.863], [2.185, 4.37, -3.863], [2.185, 0.0, -3.863], [0.0, 0.0, -2.318], [0.0, 4.37, -2.318], [4.37, 0.0, -2.318], [4.37, 4.37, -2.318], [0.0, 2.185, -0.772], [0.0, 6.555, -0.772], [4.37, 2.185, -0.772], [4.37, 6.555, -0.772], [2.185, 6.555, 0.772], [2.185, 2.185, 0.772], [6.555, 6.555, 0.772], [6.555, 2.185, 0.772], [2.185, 0.0, 2.318], [2.185, 4.37, 2.318], [6.555, 0.0, 2.318], [6.555, 4.37, 2.318], [4.37, 4.37, 3.863], [4.37, 0.0, 3.863], [0.0, 4.37, 3.863], [0.0, 0.0, 3.863], [4.37, 6.555, 5.408], [4.37, 2.185, 5.408], [0.0, 6.555, 5.408], [0.0, 2.185, 5.408], [6.575, 2.178, 6.93], [6.596, 6.551, 6.948], [2.156, 2.191, 6.994], [2.135, 6.566, 6.976], [6.854, 4.353, 8.441], [6.841, 0.003, 8.444], [1.885, 8.734, 8.527], [1.898, 4.393, 8.522], [4.392, 8.26, 9.359], [4.405, 4.888, 9.349], [8.636, 0.14, 10.53], [8.649, 4.164, 10.521], [2.566, 4.514, 11.11], [2.55, 8.54, 11.124], [4.043, 2.155, 11.427], [5.811, 4.18, 11.261], [5.82, 0.109, 11.292], [7.087, 6.522, 11.525], [4.242, 6.547, 11.554], [0.986, 6.534, 11.628], [1.279, 2.158, 11.629], [7.275, 2.153, 11.755], [1.208, -0.014, 13.339], [1.204, 4.361, 13.314], [4.146, 4.424, 13.317], [2.635, 6.539, 13.649], [4.133, 8.655, 13.342], [5.542, 2.17, 13.723], [7.098, 0.052, 13.522], [7.091, 4.279, 13.487], [5.627, 6.545, 13.774], [2.688, 2.183, 13.82], [8.638, 2.176, 13.884], [8.522, 6.537, 13.865], [4.158, 2.359, 16.036], [4.119, 6.719, 15.987], [1.264, 2.352, 16.107], [1.263, 6.719, 16.039], [7.047, 2.345, 15.992], [7.056, 6.73, 16.007], [2.684, 0.173, 15.615], [2.682, 4.525, 15.571], [8.596, 0.16, 15.676], [8.584, 4.528, 15.641], [5.536, 0.161, 15.636], [5.558, 4.543, 15.624], [4.165, 0.155, 17.975], [4.153, 4.56, 17.958], [1.226, 0.169, 17.979], [1.244, 4.541, 17.956], [7.056, 0.177, 17.889], [7.082, 4.538, 17.866], [2.643, 6.725, 18.36], [2.706, 2.353, 18.366], [8.487, 6.722, 18.433], [8.452, 2.354, 18.43], [5.692, 6.719, 18.335], [5.68, 2.359, 18.393]]}, "structure_relaxed_in_r2scan": {"lattice_angstrom": [[8.74, 0.0, 0.0], [0.0, 8.74, 0.0], [2.911, 2.155, 36.022]], "species": ["Cu", "Cu", "Cu", "Cu", "Cu", "Cu", "Au", "Au", "Au", "Au", "Au", "Au", "Al", "Au", "Au", "Au", "Al", "Al", "Au", "Al", "Cu", "Au", "Cu", "Cu", "Au", "Au", "Cu", "Cu", "Cu", "Sb", "Sb", "Sb", "Sb", "Al", "Al", "Al", "Al", "Sb", "Sb", "Sb", "Sb", "Al", "Al", "Al", "Al", "Sb", "Sb", "Sb", "Sb", "Al", "Al", "Al", "Al", "Sb", "Sb", "Sb", "Sb", "Al", "Al", "Al", "Al", "Sb", "Sb", "Sb", "Sb", "Al", "Al", "Al", "Al", "Sb", "Sb", "Sb", "Sb", "Al", "Al", "Al", "Al", "Sb", "Sb", "Sb", "Sb", "Au", "Au", "Au", "Au", "Cu", "Cu", "Au", "Al", "Al", "Au", "Cu", "Al", "Al", "Cu", "Au", "Au", "Au", "Cu", "Au", "Cu", "Au", "Au", "Cu", "Cu", "Cu", "Cu", "Au", "Au", "Au", "Au", "Au", "Au", "Cu", "Cu", "Cu", "Cu", "Cu", "Cu", "Au", "Au", "Au", "Au", "Au", "Au", "Cu", "Cu", "Cu", "Cu", "Cu", "Cu"], "cartesian_positions_angstrom": [[5.596, 2.246, -15.908], [8.482, 2.217, -15.878], [5.475, 6.616, -15.915], [8.522, 6.58, -15.868], [2.833, 2.203, -15.917], [2.86, 6.59, -15.894], [1.309, 8.723, -15.49], [1.312, 4.356, -15.587], [7.018, 8.71, -15.443], [7.01, 4.533, -15.31], [4.157, 4.34, -15.171], [4.175, 0.128, -15.094], [6.862, 6.648, -13.717], [1.403, 6.419, -13.705], [1.32, 2.14, -13.676], [7.061, 2.2, -13.595], [4.34, 2.287, -13.534], [8.668, 4.22, -13.334], [4.267, 6.553, -13.34], [2.687, 8.61, -12.823], [2.861, 4.304, -12.748], [8.445, 8.579, -12.941], [5.757, 4.39, -12.748], [5.623, 0.062, -12.721], [8.329, 5.986, -11.582], [2.927, 2.005, -11.38], [2.442, 6.486, -11.337], [5.743, 2.209, -11.358], [5.82, 6.573, -11.285], [2.268, 4.307, -10.058], [6.475, 0.056, -10.15], [6.503, 4.295, -10.1], [2.231, 8.569, -9.934], [0.014, 4.308, -8.589], [8.676, -0.005, -8.583], [4.373, 4.468, -8.457], [4.404, 8.761, -8.446], [4.38, 6.6, -6.895], [4.381, 2.235, -6.946], [-0.012, 6.527, -7.019], [-0.008, 2.156, -6.979], [6.555, 2.185, -5.408], [6.555, 6.555, -5.408], [2.185, 2.185, -5.408], [2.185, 6.555, -5.408], [6.555, 4.37, -3.863], [6.555, 0.0, -3.863], [2.185, 4.37, -3.863], [2.185, 0.0, -3.863], [0.0, 0.0, -2.318], [0.0, 4.37, -2.318], [4.37, 0.0, -2.318], [4.37, 4.37, -2.318], [0.0, 2.185, -0.772], [0.0, 6.555, -0.772], [4.37, 2.185, -0.772], [4.37, 6.555, -0.772], [2.185, 6.555, 0.772], [2.185, 2.185, 0.772], [6.555, 6.555, 0.772], [6.555, 2.185, 0.772], [2.185, 0.0, 2.318], [2.185, 4.37, 2.318], [6.555, 0.0, 2.318], [6.555, 4.37, 2.318], [4.37, 4.37, 3.863], [4.37, 0.0, 3.863], [0.0, 4.37, 3.863], [0.0, 0.0, 3.863], [4.37, 6.555, 5.408], [4.37, 2.185, 5.408], [0.0, 6.555, 5.408], [0.0, 2.185, 5.408], [6.567, 2.18, 6.948], [6.598, 6.551, 6.959], [2.16, 2.178, 7.012], [2.133, 6.551, 6.988], [6.818, 4.359, 8.464], [6.806, -0.001, 8.463], [1.894, 8.713, 8.541], [1.909, 4.381, 8.54], [4.383, 8.22, 9.389], [4.397, 4.924, 9.387], [8.626, 0.147, 10.509], [8.639, 4.178, 10.506], [2.552, 4.481, 11.106], [2.532, 8.578, 11.119], [4.044, 2.153, 11.412], [5.836, 4.159, 11.252], [5.845, 0.143, 11.27], [7.094, 6.523, 11.511], [4.204, 6.55, 11.575], [1.014, 6.54, 11.6], [1.282, 2.155, 11.608], [7.311, 2.162, 11.748], [1.218, -0.016, 13.34], [1.204, 4.362, 13.299], [4.149, 4.431, 13.29], [2.618, 6.538, 13.679], [4.139, 8.646, 13.305], [5.559, 2.165, 13.712], [7.113, 0.043, 13.491], [7.097, 4.282, 13.49], [5.652, 6.543, 13.774], [2.674, 2.191, 13.822], [8.654, 2.174, 13.89], [8.539, 6.539, 13.863], [4.158, 2.375, 16.025], [4.124, 6.736, 15.975], [1.273, 2.366, 16.112], [1.273, 6.73, 16.056], [7.05, 2.359, 15.972], [7.066, 6.741, 15.994], [2.702, 0.186, 15.591], [2.695, 4.536, 15.558], [8.606, 0.171, 15.656], [8.606, 4.543, 15.629], [5.53, 0.175, 15.584], [5.544, 4.559, 15.596], [4.174, 0.17, 17.966], [4.175, 4.571, 17.961], [1.232, 0.181, 17.973], [1.239, 4.541, 17.961], [7.065, 0.18, 17.863], [7.087, 4.542, 17.857], [2.642, 6.723, 18.363], [2.717, 2.36, 18.391], [8.474, 6.719, 18.444], [8.444, 2.351, 18.421], [5.723, 6.727, 18.332], [5.694, 2.358, 18.396]]}}], "notes_on_the_results": {"notes": ["the chemical potentials given are in the middle of the range that the two crystals allow; the search could add or remove atoms at those, as if from a reservoir, and the interface energy includes what that gained; had the two crystals been their only source, with pure elements left over, the same cells would give about 0.6 J/m², or less if those elements reacted in turn", "in 2 of its 3 cells the two crystals have mixed, so the interface isn't abrupt: the barrier there is that of the mixed layer found, and not of the contact's own crystal and face, and the interface energy includes the heat of that reaction, as far as this thin cell and short search let it go"]}, "run_times": ["structure search with the learned potential PET-MAD, 3 runs (69 to 150 atoms): 528 to 896 s each on 16 vCPUs (AMD EPYC).", "r²SCAN relaxation in our DFT code, 3 runs (69 to 150 atoms): 48 to 230 s each on 16 vCPUs (AMD EPYC).", "r²SCAN single point in our DFT code (69 atoms): 171 s on 16 vCPUs (AMD EPYC).", "r²SCAN single point in our DFT code (150 atoms): 339 s on 60 vCPUs (AMD EPYC).", "r²SCAN single point in our DFT code (131 atoms): 290 s on 16 vCPUs (AMD EPYC)."]}